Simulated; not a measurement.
{"formula": "RbScAs2O7", "space_group": "P2_1/c", "property": "orbital make-up of the electronic states", "method": {"name": "r²SCAN, with Löwdin's projections of the states", "program": "our DFT code", "known_error": "In our tests on 61 crystals, our DFT code and VASP agreed within 0.05 eV on a centre and 1 point on a share nine times in ten, but another choice of orbitals often changes a share by 10 to 60% of itself, and typically moves a centre by 0.1 eV, or by 0.3 for an early metal's d and 0.7 for a metal's p."}, "notes": ["Our DFT code projects the states on free atoms' orbitals, made orthogonal by Löwdin's method, and our own script averages over energy, so counts and shares are approximate.", "A shell's centre is the mean energy of the middle 80% of its filled states, over all its element's atoms, and its marks are the means around their 10% and 90% points. Its count includes its share of the bonds, so a formally empty shell has one too.", "What a shell has below the lowest energy that is counted, as in the 2s bands of N, O and F, is left out, so its count can be short.", "Energies are from the valence-band top, and states are counted down to −12 eV, or −17 for Rb 4p and As 4s. A shell may have gaps between its marks, so its centre is a mean and needn't be a level. Weight in a distant band can pull a mark far out, and the centre too.", "The shares of the highest filled and the lowest empty state are means over any states that are degenerate with them. Those within 0.3 eV can differ, since a flatter band nearby can outweigh that state.", "The d shell of Sc is wide enough to take in part of the neighbours' states, so its weight in the filled states can be too high.", "These states are calculated without spin–orbit coupling, which would split Rb 4p.", "The remaining notes are on the crystal's structure and ground state.", "The gap in r²SCAN is typically 20 to 30% too narrow, by our tests."], "caution": "Some of these results are doubtful; see the notes after them.", "structure": {"cell": {"a": 7.838, "b": 10.666, "c": 8.811, "beta": 106.53}, "sites": [["Rb", "4e", 0.1701, 0.1781, 0.0502], ["Sc", "4e", 0.2353, 0.5991, 0.2654], ["As", "4e", 0.1375, 0.5931, 0.8355], ["As", "4e", 0.4422, 0.6383, 0.6922], ["O", "4e", 0.0007, 0.0114, 0.2221], ["O", "4e", 0.086, 0.7353, 0.756], ["O", "4e", 0.1464, 0.5887, 0.0244], ["O", "4e", 0.3074, 0.6087, 0.5127], ["O", "4e", 0.3507, 0.5521, 0.8221], ["O", "4e", 0.3534, 0.0808, 0.7782], ["O", "4e", 0.4523, 0.7124, 0.2523]], "relaxed_in": "r²SCAN", "starting_structure": "a measured one from the Crystallography Open Database"}, "values": {"filled_shells": {"Rb 4p": {"electrons_per_atom": 6.0, "centre_eV": -8.19, "lower_mark_eV": -8.2, "upper_mark_eV": -8.1}, "Sc 3d": {"electrons_per_atom": 1.1, "centre_eV": -2.71, "lower_mark_eV": -5.8, "upper_mark_eV": -1.0}, "As 4s": {"electrons_per_atom": 0.5, "centre_eV": -8.23, "lower_mark_eV": -9.1, "upper_mark_eV": -6.9}, "As 4p": {"electrons_per_atom": 1.2, "centre_eV": -4.44, "lower_mark_eV": -6.2, "upper_mark_eV": -2.3}, "O 2p": {"electrons_per_atom": 5.0, "centre_eV": -2.05, "lower_mark_eV": -5.5, "upper_mark_eV": -0.4}}, "shares_within_0.3_eV_of_the_valence_band_top_percent": {"O 2p": 98, "the rest": 1}, "shares_within_0.3_eV_of_the_conduction_band_bottom_percent": {"As 4s": 20, "O 2p": 20, "Sc 3d": 4, "As 4p": 2, "the rest": 54}, "shares_of_the_highest_filled_state_percent": {"O 2p": 99, "the rest": 1}, "shares_of_the_lowest_empty_state_percent": {"As 4s": 18, "O 2p": 17, "Sc 3d": 1, "As 4p": 1, "the rest": 62}}, "ground_state": {"method": "r²SCAN", "program": "our DFT code", "energy_above_hull_meV_per_atom": 0, "magnetic_order": "none"}, "notes_on_the_results": {"notes": ["The highest energy at which Rb 4p holds most of the states is −8.11 eV, and the next band begins 0.35 eV above that.", "The rest of the states lies in shells that aren't named, such as most elements' outer s, or in no orbital, as between the atoms. At the conduction-band bottom it is so large that the named shells are a poor description. Most metals' empty p shells aren't projected on, so their neighbours' counts and shares take in part of that weight."]}, "run_times": {"this_property": ["Our DFT code, r²SCAN single point with density of states (44 atoms, 36 k-points, 336-point k-mesh for the density of states): 2.9 min on 16 vCPUs (AMD EPYC)."]}}